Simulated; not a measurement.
{"formula": "Y2Au2In", "space_group": "P4/mbm", "property": "surface energy and work function", "of": {"face": "(1 1 0)", "terminations": ["2 In, with Y at 0.90 Å beneath it as cut", "Y, with Au at 0.46 Å beneath it as cut"]}, "method": {"name": "r²SCAN on a slab", "program": "dft", "known_error": "In our r²SCAN tests, work functions were 0.2 eV too low on average and up to 0.7 (37 faces of 16 crystals), and five elements' mean surface energies within 21% of measurement; compounds' are untested."}, "notes": ["The surface stress is rough: in our test on one face of a metal, it went from 0.8 to 1.9 N/m with the mesh and the thickness.", "The cut breaks 19.1 Y–In (3.48 Å), 9.6 Au–In (3.11 Å) and 9.6 Y–Au (2.93 Å) bonds per nm², for the two new faces together.", "The slab's two sides differ, so its energy and stress are their means, and any pair of numbers is in the order of the terminations.", "The slab is bare and stoichiometric. A learned potential (PET-OMat) chose its cut and starting positions, from which r²SCAN relaxed it, with its middle held. A reconstruction may have been missed, and no other thickness was tried.", "The values leave out spin–orbit coupling."], "structure": {"cell": {"a": 7.92, "c": 3.731}, "sites": [["Y", "4g", 0.1696, 0.6696, 0], ["Au", "4h", 0.3717, 0.8717, 0.5], ["In", "2b", 0, 0, 0.5]], "relaxed_in": "r²SCAN", "starting_structure": "a calculated one from the Materials Project", "slab": {"atoms": 30, "thickness_A": 16.8, "surface_cell": {"a": 3.73, "b": 11.2, "gamma": 90.0}}}, "values": {"mean_surface_energy_J_per_m2": 1.27, "work_function_eV": [4.26, 3.31], "mean_tensile_surface_stress_averaged_over_directions_N_per_m": 0.7, "outer_atoms_move_out_from_slab_middle_A": [{"In": -0.25}, {"Y": -0.22}]}, "ground_state": {"method": "r²SCAN", "program": "dft", "energy_above_hull_meV_per_atom": 0, "magnetic_order": "none"}, "notes_on_the_results": {"notes": ["Another cut of this face gives 1.27 J/m², as the mean of its two sides.", "Another cut of this face gives 1.23 J/m²."]}, "run_times": {"this_property": ["The learned potential PET-OMat, first guess at the structure, which DFT may not use (10 atoms): 6 s on 4 vCPUs (Intel Xeon).", "The learned potential PET-OMat, screening and relaxations of candidate slabs, 3 runs (at most 112 atoms): from 31 s (1 face) to 2.8 min (10 faces) on 16 vCPUs (Intel Xeon), summing to 4.4 min.", "r²SCAN relaxation in a fixed cell, 6 runs (cell with vacuum): from 56 s to 2.2 min (both of those: 30 atoms, 40 k-points, 5 steps) on 16 vCPUs (AMD EPYC), summing to 7.6 min.", "r²SCAN single point, 10 runs: from 19 s (10 atoms, 840 k-points) to 65 s (40 atoms, 60 k-points, cell with vacuum) on 16 vCPUs (AMD EPYC), summing to 7.2 min.", "Together these used 5.1 vCPU-hours.", "These runs were for 6 cuts of its faces together."]}}